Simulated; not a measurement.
{"formula": "C16H30NiO6", "space_group": "P-1", "property": "Bader charges", "method": {"name": "r²SCAN+rVV10, with Bader's analysis of the density", "program": "our DFT code", "known_error": "In our tests on over 100 crystals, our DFT code's and VASP's mean charges of an element differed by 0.01 e in the median, and by about 0.3 e at most, in perchlorates, where our DFT code's match a calculation with all the electrons."}, "notes": ["Sites are numbered by element in the order of the structure's list, and are given only where an element's atoms differ by 0.05 e or more.", "A Bader charge is not an oxidation state: in a salt it's usually smaller, and in an alloy it also counts how the atoms share the space.", "Our own script averages the atoms' charges, and gives any maximum of the density on a bond between two like atoms of a non-metal or metalloid to those atoms.", "The remaining notes are on the crystal's structure and ground state.", "Without a U, the gap in r²SCAN+rVV10 of a compound with moments on an open d shell can be several times too narrow.", "r²SCAN+rVV10 can choose the wrong magnetic order, or give one to a crystal that really has none."], "caution": "The crystal's structure or ground state is in some doubt; see the notes after the results.", "values": {"mean_charges_e": {"Ni": 1.39, "H": 0.06, "C": 0.25, "O": -1.21}, "charges_of_unlike_sites_e": {"H1": 0.0, "H2": 0.0, "H3": 0.0, "H4": 0.04, "H5": 0.03, "H6": 0.01, "H7": 0.03, "H8": 0.02, "H9": 0.0, "H10": 0.04, "H11": 0.06, "H12": 0.64, "H13": 0.02, "H14": 0.01, "H15": 0.03, "C1": 0.85, "C2": -0.02, "C3": -0.03, "C4": -0.01, "C5": -0.05, "C6": 0.51, "C7": 0.79, "C8": -0.05}, "mean_basin_volumes_Å3": {"Ni": 8.5, "H": 6.3, "C": 9.0, "O": 13.9}}, "structure": {"cell": {"a": 5.14, "b": 9.094, "c": 9.364, "alpha": 94.22, "beta": 99.6, "gamma": 98.37}, "sites": [["Ni", "1a", 0, 0, 0], ["H", "2i", 0.0124, 0.461, 0.3721], ["H", "2i", 0.0415, 0.1073, 0.582], ["H", "2i", 0.0891, 0.3027, 0.6295], ["H", "2i", 0.0678, 0.4625, 0.8652], ["H", "2i", 0.1235, 0.8189, 0.2842], ["H", "2i", 0.3033, 0.4023, 0.4567], ["H", "2i", 0.3047, 0.5727, 1.0076], ["H", "2i", 0.317, 0.2694, 0.8796], ["H", "2i", 0.3202, 0.5311, 0.3257], ["H", "2i", 0.3425, 0.5812, 0.8243], ["H", "2i", 0.3156, 0.8718, 0.6391], ["H", "2i", 0.4147, -0.0031, 0.8572], ["H", "2i", 0.3516, 0.6862, 0.5837], ["H", "2i", 0.4819, 0.1902, 0.7494], ["H", "2i", 0.4536, 0.1629, 0.4755], ["C", "2i", 0.0409, 0.6992, 0.8886], ["C", "2i", 0.0616, 0.194, 0.6721], ["C", "2i", 0.1591, 0.3009, 0.2359], ["C", "2i", 0.2016, 0.4297, 0.353], ["C", "2i", 0.196, 0.5704, 0.8971], ["C", "2i", 0.2935, 0.1812, 0.7904], ["C", "2i", 0.3246, 0.1906, 0.2509], ["C", "2i", 0.4582, 0.7994, 0.6169], ["O", "2i", 0.105, 0.7983, 0.9961], ["O", "2i", 0.2466, 0.0392, 0.8455], ["O", "2i", 0.3078, 0.0764, 0.1596]], "relaxed_in": "r²SCAN+rVV10", "starting_structure": "a measured one from the Crystallography Open Database"}, "ground_state": {"method": "r²SCAN+rVV10", "program": "our DFT code", "energy_above_hull_meV_per_atom": 115, "magnetic_order": "ferromagnetic", "kind_of_order_is_decided_in_this_method": false}, "notes_on_the_results": {"notes": ["The remaining notes are on the crystal's structure and ground state.", "Its volume ends 6% smaller than in the measured structure from which it began. The calculation leaves out thermal and zero-point expansion.", "The magnetic order is undecided, since the lowest states are too close to rank with confidence."]}, "run_times": {"this_property": ["Our DFT code, r²SCAN+rVV10 single point with Bader charges (53 atoms, 96 k-points, spin-polarised): 66 s on 16 vCPUs (AMD EPYC)."]}}